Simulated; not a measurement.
{"formula": "Rb2KWCl8", "space_group": "P-1", "property": "electric field gradients and quadrupole couplings", "method": {"name": "r²SCAN+U+rVV10 (U = 3 eV on W)", "program": "dft", "known_error": "In our tests on 74 crystals, none a known magnet or with a U, 83 quadrupole couplings lay typically 10% from the measured ones, but small ones can be far off, and in four salts with nearly degenerate d orbitals Fe's Mössbauer splittings were mostly 1.6 to 3 times too large."}, "notes": ["The gradients are for atoms at rest. Vzz is the tensor's principal value of largest size. A coupling is the size of eQVzz/h, for the isotope's tabulated quadrupole moment Q (Stone, IAEA, INDC(NDS)-0833, 2021). A site's number counts its element's sites in the structure's order.", "Spin–orbit coupling is left out, which can move the gradients at and beside W. In our tests it moved some heavy elements' by next to nothing, and Bi's in Bi₂Se₃ by over half.", "We haven't compared a gradient at W with measurement, so the known error doesn't cover it.", "The gradients are those of the magnetic state, whose order, uneven filling of the orbitals or slight distortion can give a site a gradient or an asymmetry that the structure's symmetry forbids. Where it makes a site's atoms differ, the largest is given. An NQR line leaves out the hyperfine field of that order, which would split it.", "The remaining notes are on the crystal's structure and ground state.", "The magnetic orders were compared without spin–orbit coupling, which is strong on W, and can change which is lowest.", "r²SCAN+U+rVV10 can choose the wrong magnetic order, or give one to a crystal that really has none.", "A U can give moments to a compound with one d electron that really has none, as it does the metal SrVO₃, and VO₂, whose ions really pair."], "caution": "The crystal's structure or ground state is in some doubt; see the notes after the results.", "structure": {"cell": {"a": 5.579, "b": 6.971, "c": 9.312, "alpha": 84.84, "beta": 86.82, "gamma": 83.7}, "sites": [["Rb", "2i", 0.2411, 0.4828, 0.2196], ["K", "1a", 0, 0, 0], ["W", "1b", 0, 0, 0.5], ["Cl", "2i", 0.1937, 0.2582, 0.5532], ["Cl", "2i", 0.2399, 0.7895, 0.6613], ["Cl", "2i", 0.2805, 0.3295, 0.9125], ["Cl", "2i", 0.278, 0.9454, 0.3032]], "relaxed_in": "r²SCAN+U+rVV10 (U = 3 eV on W)", "starting_structure": "a calculated one from the Alexandria database"}, "values": {"sites": {"Rb": {"Vzz_1e21_V_per_m2": 3.21, "asymmetry": 0.3, "isotope": "87Rb", "quadrupole_coupling_size_MHz": 10.3, "highest_NQR_line_MHz": 5.25}, "K": {"Vzz_1e21_V_per_m2": -4.43, "asymmetry": 0.46, "isotope": "39K", "quadrupole_coupling_size_MHz": 6.46, "highest_NQR_line_MHz": 3.35}, "W": {"Vzz_1e21_V_per_m2": 22.2, "asymmetry": 0.22}, "Cl1": {"Vzz_1e21_V_per_m2": 10.2, "asymmetry": 0.07, "Vzz_axis": "towards a neighbouring W", "isotope": "35Cl", "quadrupole_coupling_size_MHz": 20.2, "highest_NQR_line_MHz": 10.1}, "Cl2": {"Vzz_1e21_V_per_m2": 13.3, "asymmetry": 0.4, "Vzz_axis": "towards a neighbouring W", "isotope": "35Cl", "quadrupole_coupling_size_MHz": 26.3, "highest_NQR_line_MHz": 13.5}, "Cl3": {"Vzz_1e21_V_per_m2": -1.21, "asymmetry": 0.74, "Vzz_axis": "at 75° to its shortest bond (to K)", "isotope": "35Cl", "quadrupole_coupling_size_MHz": 2.4, "highest_NQR_line_MHz": 1.31}, "Cl4": {"Vzz_1e21_V_per_m2": 12.8, "asymmetry": 0.51, "Vzz_axis": "towards a neighbouring W", "isotope": "35Cl", "quadrupole_coupling_size_MHz": 25.4, "highest_NQR_line_MHz": 13.2}}}, "ground_state": {"method": "r²SCAN+U+rVV10", "program": "dft", "energy_above_hull_meV_per_atom": 83, "magnetic_order": "ferromagnetic", "kind_of_order_is_decided_in_this_method": false}, "notes_on_the_results": {"notes": ["By Löwdin's projections, Cl1's p orbital along the axis of Vzz holds 1.66 electrons, and the two across it 1.83 each on average; Cl2's p orbital along the axis of Vzz holds 1.66 electrons, and the two across it 1.89 each on average; Cl4's p orbital along the axis of Vzz holds 1.66 electrons, and the two across it 1.88 each on average. These counts move charge from anions to cations, so they compare only between sites with like neighbours, and to about 0.03 electron. In our tests such counts followed large changes of a gradient, but not always those of about 10%.", "The remaining notes are on the crystal's structure and ground state.", "The magnetic order is undecided, since the lowest states are too close to rank with confidence.", "The electrons with a U may settle in several states, and this is the lowest that a search found in this cell.", "The gap in r²SCAN+U+rVV10 may be too narrow, but a U on Mo or W can also open a gap in a crystal that is really a metal."]}, "run_times": {"this_property": ["r²SCAN+U+rVV10 single point with electric field gradients (12 atoms, 112 k-points, spin-polarised): 46 s on 16 vCPUs (Intel Xeon).", "r²SCAN+U+rVV10 single point (12 atoms, 112 k-points, spin-polarised): 68 s on 16 vCPUs (Intel Xeon).", "Together these used 30 vCPU-minutes."]}}